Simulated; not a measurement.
{"formula": "TlPbTeI", "space_group": "R3m", "property": "refractive index and optical absorption", "method": {"name": "r²SCAN+rVV10 by independent particles, moved to HSE06's gap, without excitons, local fields, phonons or spin–orbit coupling", "program": "dft", "known_error": "In our test on PbTe, whose gap spin–orbit coupling nearly closes, this method falsely made it a solar cell of 28% efficiency."}, "notes": ["The onsets share the error of HSE06's gap. In our tests on ten halides of Tl or Pb, HSE06 without spin–orbit coupling missed the measured gap by 0.3 eV on average, either way.", "In our tests on five halides of Tl or Pb, HSE06's gap with the coupling was 0.4 to 1.0 eV narrower than the measured one.", "The remaining notes are on the crystal's structure and ground state.", "The ground state's two gaps alone don't show whether spin–orbit coupling has inverted the bands.", "Without spin–orbit coupling, the gap in r²SCAN+rVV10 of a compound of Pb, Bi or Po can be far wider than the real one, as it is in PbTe and Bi₂Te₃.", "With spin–orbit coupling a gap in r²SCAN+rVV10 is usually too narrow, unless the bands are inverted, so it needn't be nearer the real one than the gap without."], "caution": "Some of these results are doubtful; see the notes after them.", "values": {"refractive_index_at_long_wavelengths": 3.1, "electronic_permittivity": 9.62, "refractive_index_at_589_nm": 3.83, "refractive_index_at_589_nm_by_polarisation": {"across c": 3.74, "along c": 3.98}, "birefringence_at_long_wavelengths": 0.099, "birefringence_at_589_nm": 0.239, "abbe_number": null, "onset_of_direct_absorption_at_1_per_μm_eV": 1.94, "onset_above_band_gap_eV": 0.53, "onset_of_direct_absorption_at_10_per_μm_eV": 2.46, "direct_absorption_at_589_nm_per_μm": 1.6, "efficiency_of_an_ideal_solar_cell_0.5_μm_thick_by_direct_absorption_percent": 19.7}, "structure": {"cell": {"a": 4.586, "c": 25.068}, "sites": [["Tl", "3a", 0, 0, 0], ["Pb", "3a", 0, 0, 0.1818], ["Te", "3a", 0, 0, 0.582], ["I", "3a", 0, 0, 0.7614]], "relaxed_in": "r²SCAN+rVV10", "starting_structure": "a calculated one from the Alexandria database"}, "ground_state": {"method": "r²SCAN+rVV10", "program": "dft", "energy_above_hull_meV_per_atom": 51, "magnetic_order": "none"}, "notes_on_the_results": {"notes": ["Spin–orbit coupling takes much of HSE06's least direct gap, so this spectrum, which lacks it, may be far from the real one.", "Every transition is moved up by 0.16 eV, which makes the least direct gap 1.50 eV, as in HSE06. The band gap in HSE06 is 1.41 eV, and without phonons nothing is absorbed between the two.", "The transition across r²SCAN+rVV10's least direct gap, at Γ, is weak: its Kane energy 2|p|²/m is 0.99 eV, as a mean over polarisations (0.00 across c and 3.0 along c). The first transition at that point whose mean Kane energy is 1 eV or more lies 1.06 eV higher.", "Direct absorption that is under 1 per μm, but can still matter in a thick piece, begins at the least direct gap of 1.50 eV.", "Some polarisation reaches 1 per μm at 1.73 eV, and at 1.98 eV all of them do, a spread of 0.25 eV. By axis, it is first reached at 1.98 eV across c and 1.73 eV along c.", "Up to 9 eV, the mean ε₂, smoothed by 0.1 eV, has peaks of 27 at 3.6 eV and 3.8 at 8.1 eV.", "Light of 589 nm lies above the direct gap, so the index there is the real part of a complex one, which we haven't tested and which can change fast with the wavelength. The mean index rises by 0.6346 from 656 to 486 nm, for an Abbe number of 4.5, which doesn't count, since the crystal absorbs at or near those wavelengths.", "Sunlight (AM1.5G) offers 32.5 mA/cm² above the band gap of 1.41 eV, of which a film 500 nm thick on a mirror, with no reflection at its front, absorbs 19.5 by direct transitions. With only the radiative loss of a perfect absorber with that gap, a film's efficiency would be 19.7%.", "If p, d or f levels of Tl, Pb, Te and I form a band edge, spin–orbit coupling mixes them, which can brighten a weak or forbidden transition, though not one that parity forbids, and can shrink the spread between polarisations.", "Spin–orbit coupling, which is left out, narrows the least direct gap by 0.66 eV, and may move the onsets by as much. The absorption at 589 nm could then be much stronger. A solar cell's efficiency could be far from this one."]}, "run_times": {"this_property": ["HSE06 single point with band energies (4 atoms, 108 k-points, bands at 2 k-points): 24 s on 16 vCPUs (Intel Xeon).", "r²SCAN+rVV10 single point with independent-particle optics (4 atoms, 108 k-points, 57 bands, k·p interpolation between the k-points): 32 s on 4 vCPUs (Intel Xeon).", "r²SCAN+rVV10 single point with independent-particle optics (4 atoms, 108 k-points, 1 k-point for the optics, 8 empty bands): 27 s on 4 vCPUs (Intel Xeon).", "Together these used 10 vCPU-minutes."]}}